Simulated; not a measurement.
{"formula": "ZnFeF4", "space_group": "Cmmm", "property": "phonon spectrum", "method": {"name": "harmonic phonons by finite displacements in r²SCAN+U", "program": "The DFT code for the forces and phonopy 4.13 for the dynamical matrices, with our own scripts for the force constants, their interpolation and the sums", "known_error": "In our tests of r²SCAN on magnetic insulators, mostly with a U, the highest optical frequency at Γ, without any longitudinal shift, was typically 1% from the measured one and at worst 35% (17 crystals), and the entropy, which lacks the spins' part, up to 22% too low (4). Those tests had phonopy's usual interpolation, and not this one, which hasn't been tested against measurement. It's least sure for the softest sound waves, which it can make too stiff or too soft, and so for the displacements, above all in layers, chains or molecules."}, "notes": ["The force constants are from frozen waves at 8 distinct wavevectors, on a superlattice that is at least 11 Å across.", "The LO–TO splitting is from Born charges and ε∞ found by perturbation theory with PBEsol+U, on the crystal as relaxed in PBEsol+U, with a U of 3.5 eV on Fe, so the longitudinal modes and the highest frequency are less sure than the rest.", "The optical frequencies at Γ are without the shift of the longitudinal modes.", "The sums over the modes are given whether or not the crystal survives to each temperature, and leave out anharmonicity, thermal expansion and the spins' part.", "An instability between the calculated wavevectors could be missed, as could a weak one to a uniform strain.", "The Debye temperature is that of a Debye spectrum with the same mean frequency, and can lie far from the usual one, which rests on the sound waves.", "Wavevectors q are in the reciprocal axes of the conventional cell.", "The remaining notes are on the crystal's structure and ground state.", "In our tests on five chlorides and bromides, the gap in r²SCAN with a U was up to 1.5 eV too narrow. We have tested no fluoride, whose gap may be several eV too narrow.", "r²SCAN+U can choose the wrong magnetic order, or give one to a crystal that really has none."], "structure": {"cell": {"a": 6.653, "b": 6.655, "c": 3.219}, "sites": [["Zn", "2a", 0, 0, 0], ["Fe", "2c", 0.5, 0, 0.5], ["F", "4g", 0.2972, 0, 0], ["F", "4j", 0, 0.1962, 0.5]], "relaxed_in": "r²SCAN+U (U = 2.5 eV on Fe)", "starting_structure": "a calculated one from the Alexandria database"}, "values": {"has_imaginary_modes": false, "highest_frequency_cm-1": 532, "optical_frequencies_at_gamma_cm-1": [59, 124, 149, 182, 222, 231, 254, 266, 282, 287, 343, 367, 387, 429, 514], "highest_longitudinal_frequency_at_gamma_cm-1": 529, "frequencies_at_zone_boundary_cm-1": {"q = (1, 0, 0)": [64, 70, 90, 103, 133, 161, 168, 181, 223, 284, 296, 302, 310, 356, 381, 427, 467, 487], "q = (1, 0, 1/2)": [66, 96, 142, 155, 157, 179, 179, 205, 240, 247, 300, 310, 316, 347, 372, 404, 469, 474], "q = (1/2, 1/2, 0)": [82, 95, 104, 109, 154, 177, 181, 194, 232, 249, 255, 263, 312, 356, 366, 379, 512, 532], "q = (1/2, 1/2, 1/2)": [95, 120, 143, 147, 152, 156, 168, 179, 261, 278, 288, 293, 330, 336, 417, 427, 455, 458], "q = (0, 0, 1/2)": [105, 140, 144, 165, 168, 168, 172, 179, 240, 272, 296, 331, 335, 370, 373, 405, 456, 462]}, "dispersion_cm-1": {"(ζ, 0, 0)": {"ζ = 0": [0, 0, 0, 59, 124, 149, 222, 231, 233, 254, 268, 282, 287, 343, 367, 387, 514, 529], "ζ = 1/4*": [22, 37, 75, 80, 122, 149, 220, 222, 226, 254, 266, 267, 305, 353, 364, 386, 515, 524], "ζ = 1/2*": [43, 68, 105, 113, 140, 147, 183, 203, 223, 258, 262, 283, 316, 357, 376, 384, 505, 515], "ζ = 3/4*": [58, 87, 104, 110, 129, 148, 177, 184, 223, 271, 290, 297, 309, 355, 382, 405, 484, 499], "ζ = 1": [64, 70, 90, 103, 133, 161, 168, 181, 223, 284, 296, 302, 310, 356, 381, 427, 467, 487]}, "(0, ζ, 0)": {"ζ = 0": [0, 0, 0, 59, 124, 182, 212, 222, 231, 254, 266, 282, 287, 343, 367, 429, 514, 515], "ζ = 1/4*": [23, 32, 73, 81, 118, 181, 212, 223, 227, 242, 275, 283, 288, 345, 365, 428, 497, 528], "ζ = 1/2*": [45, 62, 100, 107, 137, 176, 177, 207, 232, 253, 283, 290, 292, 352, 360, 428, 482, 525], "ζ = 3/4*": [63, 84, 101, 110, 123, 157, 169, 191, 228, 284, 288, 294, 305, 357, 367, 427, 472, 504], "ζ = 1": [64, 70, 90, 103, 133, 161, 168, 181, 223, 284, 296, 302, 310, 356, 381, 427, 467, 487]}, "(0, 0, ζ)": {"ζ = 0": [0, 0, 0, 59, 126, 149, 182, 222, 231, 254, 266, 282, 343, 351, 387, 429, 470, 514], "ζ = 1/8*": [34, 40, 74, 81, 147, 151, 178, 227, 232, 247, 256, 293, 338, 360, 385, 425, 466, 510], "ζ = 1/4*": [65, 81, 104, 142, 155, 169, 204, 216, 217, 234, 262, 313, 333, 373, 381, 416, 455, 498], "ζ = 3/8*": [92, 119, 138, 140, 163, 186, 196, 205, 213, 253, 286, 329, 329, 375, 378, 408, 448, 479], "ζ = 1/2": [105, 140, 144, 165, 168, 168, 172, 179, 240, 272, 296, 331, 335, 370, 373, 405, 456, 462]}}, "density_of_states": {"bin_width_cm-1": 40, "percent_of_modes": [0, 3, 11, 14, 12, 8, 10, 11, 8, 5, 6, 5, 5, 1]}, "mean_frequency_cm-1": 257, "mean_frequency_by_element_cm-1": {"Zn": 187, "Fe": 220, "F": 283}, "debye_temperature_of_the_mean_frequency_K": 492, "widest_gap_cm-1": 0, "zero_point_energy_meV_per_atom": 47.7, "vibrational_free_energy_meV_per_atom": {"50 K": 47, "100 K": 45, "200 K": 33, "298 K": 12, "600 K": -94, "1000 K": -291}, "vibrational_entropy_J_per_K_mol_atoms": {"50 K": 1.6, "100 K": 6.5, "200 K": 16.8, "298 K": 24.9, "600 K": 40.9, "1000 K": 53.4}, "isochoric_heat_capacity_J_per_K_mol_atoms": {"50 K": 3.9, "100 K": 10.8, "200 K": 18.6, "298 K": 21.6, "600 K": 24.0, "1000 K": 24.6}, "isochoric_specific_heat_at_298_K_J_per_g_K": 0.656, "mean_on_site_force_constant_N_per_m": {"Zn": 171, "Fe": 196, "F": 108}, "rms_displacement_along_one_axis_at_298_K_Å": {"Zn": 0.088, "Fe": 0.083, "F": 0.111}, "rms_displacement_along_one_axis_at_0_K_Å": {"Zn": 0.043, "Fe": 0.043, "F": 0.064}, "rms_displacement_by_axis_at_298_K_Å": {"Zn": {"a": 0.081, "b": 0.101, "c": 0.081}, "Fe": {"a": 0.089, "b": 0.083, "c": 0.078}, "F": {"a": 0.113, "b": 0.122, "c": 0.096}}}, "ground_state": {"method": "r²SCAN+U", "program": "dft", "energy_above_hull_meV_per_atom": 7, "magnetic_order": "antiferromagnetic"}, "notes_on_the_results": {"notes": ["For the interpolation, each force constant, apart from the dipoles' part, which is summed by Ewald's method, is shared among its pair's periodic images, with weights that fall as the seventh power of their distance, and the shares are then adjusted to meet Born and Huang's conditions of rotational invariance and zero stress. That leaves the modes at the superlattice's own wavevectors as they were calculated.", "The zone's boundary is listed only where a wave doubles the cell. The softest mode there has 49% of its kinetic energy on Zn, 35% on Fe and 16% on F, and moves the atoms mostly along b. Zn moves furthest.", "The spectrum has no gap wider than 6 cm⁻¹.", "The forces are those of its calculated antiferromagnetic order at 0 K.", "The dispersion's lines are in the reciprocal axes of the conventional cell, and run from Γ up to the wave that doubles the primitive cell. A point with * is interpolated, which is least sure for the lowest branches, and can make a real mode imaginary, or an imaginary one real. At ζ = 0 the longitudinal modes have their shift for that direction."]}, "run_times": {"this_property": ["r²SCAN+U single point (12 atoms, 216 k-points, spin-polarised): 18 s on 4 vCPUs (AMD EPYC).", "r²SCAN+U single point, 43 runs (spin-polarised): from 20 s (12 atoms, 216 k-points) to 1.9 min (48 atoms, 54 k-points) on 16 vCPUs (AMD EPYC), summing to 38 min.", "PBEsol+U single point, 5 runs (12 atoms, spin-polarised): from 4 s (32 k-points, light settings) to 17 s (256 k-points) on 4 vCPUs, summing to 38 s.", "PBEsol+U search for the lowest filling of the orbitals, 2 runs (12 atoms, 45 k-points, spin-polarised, light settings): 9 to 31 s each on 4 vCPUs (Intel Xeon).", "PBEsol+U relaxation (12 atoms, 72 k-points, spin-polarised, 5 steps): 16 s on 4 vCPUs (Intel Xeon Platinum 8124M).", "PBEsol+U single point with band energies, 2 runs (12 atoms, 256 k-points, spin-polarised): 15 s (bands at 102 k-points) and 32 s (bands at 8 k-points) on 4 vCPUs (AMD EPYC).", "PBEsol+U DFPT permittivity and Born charges with their ground state (12 atoms, 108 k-points, further k-points of its own for the field's response, spin-polarised): 30 s on 16 vCPUs (AMD EPYC).", "phonopy, phonon spectrum and thermal properties from given force constants (6 atoms): 2 s on 4 vCPUs (Intel Xeon).", "phonopy, phonon spectrum and thermal properties from given force constants (6 atoms): 5 s on 1 vCPU (Intel Xeon).", "phonopy, phonon density of states from given force constants (6 atoms): 2 s on 1 vCPU (Intel Xeon).", "phonopy, phonon dispersion from given force constants (6 atoms): 1 s on 1 vCPU (Intel Xeon).", "Together these used 10 vCPU-hours."]}}